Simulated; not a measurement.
{"formula": "Ti3Ni3PdAs4", "space_group": "Pm", "property": "plasma frequency and Fermi velocity", "method": {"name": "r²SCAN", "program": "The DFT code and BoltzTraP2 26.3.1", "known_error": "In our tests on 28 metals, its plasma frequencies missed the measured ones by 13% in the median and were mostly too high, most of all in the magnets Fe and FeSn, at 1.7 and 2.6 times the measured."}, "notes": ["BoltzTraP2 interpolated the bands from 900 irreducible k-points. The sums over the Fermi surface are at 300 K, without spin–orbit coupling. The plasma frequency is Drude's, unscreened. All electrons are taken to have one mean free path λ, which isn't calculated. Correlations that make electrons heavier are left out."], "caution": "Some of these results are doubtful; see the notes after them.", "structure": {"cell": {"a": 6.279, "b": 3.696, "c": 7.163, "beta": 90.66}, "sites": [["Ti", "1a", 0, 0, 0], ["Ti", "1a", 0.488, 0, 0.1226], ["Ti", "1b", 0.56, 0.5, 0.5029], ["Ni", "1a", 0.4011, 0, 0.7538], ["Ni", "1b", 0.1843, 0.5, 0.2487], ["Ni", "1b", 0.6463, 0.5, 0.8711], ["Pd", "1a", 0.8903, 0, 0.3847], ["As", "1a", 0.2826, 0, 0.4397], ["As", "1a", 0.7837, 0, 0.7087], ["As", "1b", 0.2689, 0.5, 0.9199], ["As", "1b", 0.7773, 0.5, 0.1765]], "relaxed_in": "r²SCAN", "starting_structure": "a calculated one from the Open Quantum Materials Database"}, "values": {"plasma_frequency_eV": 0.94, "rms_fermi_velocity_1e5_m_per_s": 1.85, "resistivity_times_mean_free_path_1e-16_ohm_m2": 108, "lowest_plasma_frequency_eV": 0.75, "highest_plasma_frequency_eV": 1.09, "resistivity_times_mean_free_path_along_best_axis_1e-16_ohm_m2": 78.8, "resistivity_times_mean_free_path_along_worst_axis_1e-16_ohm_m2": 159}, "ground_state": {"method": "r²SCAN", "program": "dft", "energy_above_hull_meV_per_atom": 9, "magnetic_order": "none"}, "notes_on_the_results": {"notes": ["The plasma frequency is 1.09 eV along b, 0.95 at 14° from [101] and 0.75 at 7° from [10−1], with a root mean square of 0.94. On their own k-mesh, these sums have 0.15 states per eV and atom at the Fermi level.", "The resistivity times λ is 78.8 × 10⁻¹⁶ Ω m² along b, 112 at 17° from [101] and 159 at 10° from [10−1], with a harmonic mean of 108.", "In this method it has few carriers, whose number rests on a slight overlap of the bands, so these figures are only rough."]}, "run_times": {"this_property": ["r²SCAN single point with band energies, 5 runs (11 atoms, 280 k-points): from 17 s (bands at 130 k-points) to 48 s (bands at 900 k-points) on 16 vCPUs (AMD EPYC), summing to 2.8 min.", "BoltzTraP2, band interpolation and Boltzmann transport, 3 runs (11 atoms, 4 bands): from 3 s (130 irreducible k-points) to 6 s (900 irreducible k-points) on 4 vCPUs (AMD EPYC), summing to 12 s.", "Together these used 46 vCPU-minutes."]}}